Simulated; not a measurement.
{"property": "migration barrier, by several methods", "host": "ZrO2", "host_structure": "monoclinic", "defect": "interstitial Ga", "charge": 3, "unpaired_electrons": 0, "definition": "The highest point of the lowest path that was found on which the guest can travel without end in at least one direction, counted from the defect's lowest form (a form is a relaxed local minimum), at a fixed charge and spin. As for diffusion in equilibrium, the path needn't pass through that form, though a guest that starts there has to get out of it first. The guest may take a host atom's site while that atom stays beside it (within 3.3 Å for the lowest form, unless the path has a lower one, and about 4.7 Å on the way, or 0.3 Å more in the larger cell). It leaves out the energy to form the defect, and any trapping at others. That path is r²SCAN's, for travel within the (1 0 0) plane. A rough first look in r²SCAN tried the charges +3 and +1. This one was taken as the lowest of those over part of the gap. It needn't be the stable one at a given Fermi level.", "in_every_method": "The structures are r²SCAN's, in fixed supercells on the host's r²SCAN lattice, and the other methods' values are at those. A method shares the doubts of those that it builds on. There is no zero-point, thermal or spin–orbit term, and the two functionals have no added dispersion term. The values are for supercells with no spin polarisation, and a state with opposite moments on two parts of the defect can be lower. A charged cell has a uniform background, and no correction, which would nearly cancel in a barrier.", "check_against_measurements": "The only measured barriers of interstitials in oxides were of H, Li and He in TiO₂, SnO₂ and In₂O₃. The methods agreed far better with each other than with those. The search can miss a lower form or path, which no later method would mend, and a measured barrier can include trapping or be along a harder direction.", "methods": [{"method": "r²SCAN", "program": "dft", "how": "Plane-wave PAW DFT, on the host's r²SCAN lattice, with the supercell fixed and all atoms free. Forms were relaxed from many starts and joined by climbing-image elastic bands, in r²SCAN at 420 eV, in 96 sites with one mean-value k-point. The search then went on from its low forms and hops in 240 sites with the Γ point. In all it took 97 relaxations and 63 bands in r²SCAN. r²SCAN's barrier is from single points on the deciding structures, at 520 eV with one mean-value k-point. Those runs were made earlier, and aren't among the times below.", "known_error": "It missed 5 measured barriers in oxides by 0.42 eV on average (at worst 1.16 too low).", "barrier_eV": 2.31}, {"method": "HSE06", "program": "dft", "how": "r²SCAN's value, plus the change from r²SCAN to HSE06 in self-consistent single points, in 96 sites at 520 eV with one mean-value k-point.", "known_error": "It missed 5 measured barriers in oxides by 0.44 eV on average (at worst 1.17 too low).", "barrier_eV": 2.28}, {"method": "RPA+ on r²SCAN's orbitals", "program": "dft", "how": "r²SCAN's value, plus the change from r²SCAN to exact exchange with random-phase correlation and a local short-range correction, evaluated once on r²SCAN's orbitals. That is for the whole cell of 96 sites at 500 eV, without the cores' correlation, at the one k-point (½, ½, 0).", "known_error": "It missed 5 measured barriers in oxides by 0.47 eV on average (at worst 1.16 too low). Another k-point moved its change by up to 0.24 eV in a test with a small gap, and by 0.03 or less in four others.", "barrier_eV": 2.45, "each_run_with_its_scf": ["28.9 minutes on 32 vCPUs, with 25 GiB", "30.0 minutes on 32 vCPUs, with 25 GiB"]}, {"method": "RPA+ on HSE06's orbitals", "program": "dft", "how": "HSE06's value, plus the change from HSE06 to exact exchange with random-phase correlation and a local short-range correction, evaluated once on HSE06's orbitals. That is for the whole cell of 96 sites at 500 eV, without the cores' correlation, at the one k-point (½, ½, 0).", "known_error": "It missed 5 measured barriers in oxides by 0.47 eV on average (at worst 1.16 too low). Other k-points moved its change by up to 0.05 eV in five hops in Si and Ge.", "barrier_eV": 2.45, "each_run_with_its_scf": ["33.9 minutes on 32 vCPUs, with 37 GiB", "35.1 minutes on 32 vCPUs, with 37 GiB"]}, {"method": "CCSD(T) embedded in RPA+", "program": "dft", "how": "The value in RPA+ on HSE06's orbitals, plus the change when coupled cluster with singles, doubles and perturbative triples replaces it for 58 electrons on and around 1 Ga and 6 O, in the same cell and at the same k-point. It keeps about 8 to 11 virtual natural orbitals for each occupied one, with an MP2 correction for more. The rest of the crystal stays in RPA+.", "known_error": "It missed 5 measured barriers in oxides by 0.46 eV on average (at worst 1.13 too low). A larger region or more virtual orbitals moved it by up to 0.03 eV in five simple closed-shell hops.", "barrier_eV": 2.45, "each_run_with_its_scf_and_rpa": ["69.4 minutes on 32 vCPUs, with 40 GiB", "77.9 minutes on 32 vCPUs, with 40 GiB"]}], "warnings_in_those_runs": {"correlation_precision": "With these settings, the correlated method runs partly below double precision."}, "structures": {"about": "r²SCAN's places in the smaller cell, in Å, of the atoms near the change, at the minimum and then at the saddle, where like atoms are paired by nearness. The saddle needn't lie beside the minimum, so the arrows needn't show a single hop, and an atom's periodic image may be nearer to the guest than the place that is shown. A star marks CCSD(T)'s region.", "unit_cell_ang": [[5.154, 0.0, 0.0], [0.0, 5.226, 0.0], [-0.872, 0.0, 5.259]], "supercell_ang": [[-1.744, 0.0, 10.518], [9.436, 0.0, 5.259], [-0.872, 10.451, 5.259]], "atoms": ["Ga* 0.00 0.00 0.00 → 0.32 -1.20 -0.52", "O* -0.37 -0.60 -1.80 → -0.48 -0.51 -1.90", "O* 1.77 -0.86 -0.18 → 2.04 -0.90 -0.25", "O* -0.86 -1.47 0.74 → -0.80 -1.58 0.83", "O* -0.26 0.97 1.59 → -0.22 0.99 1.63", "O* 0.14 -3.25 -0.89 → 0.16 -3.04 -0.95", "O* 0.18 1.75 -0.86 → 0.22 1.99 -0.95", "Zr 0.93 -2.69 1.05 → 1.00 -2.85 1.31", "Zr 1.66 0.53 -1.91 → 1.54 0.73 -1.84", "Zr -1.64 -2.26 -1.22 → -1.89 -2.32 -1.27", "Zr -2.28 0.00 1.58 → -2.05 0.05 1.49", "O 2.58 1.54 -0.08 → 2.56 1.55 -0.04", "O -2.65 1.45 0.05 → -2.65 1.48 0.01", "Zr 1.01 2.70 0.99 → 0.93 2.61 1.00", "O 1.57 -1.14 2.40 → 1.61 -1.19 2.43", "O 2.48 -1.10 -2.89 → 2.42 -1.04 -2.85"]}, "run_times": ["r²SCAN single point, in the DFT code, 2 runs (97 atoms): 12 s each on 16 vCPUs (AMD EPYC).", "HSE06 single point, in the DFT code, 2 runs (97 atoms): 52 to 68 s each on 16 vCPUs (AMD EPYC).", "RPA+ single point on r²SCAN's orbitals, in the DFT code, 2 runs (97 atoms): 1,736 to 1,799 s each on 32 vCPUs (AMD EPYC).", "RPA+ single point on HSE06's orbitals, in the DFT code, 2 runs (97 atoms): 2,036 to 2,109 s each on 32 vCPUs (AMD EPYC).", "CCSD(T) within RPA+ single point on HSE06's orbitals, in the DFT code, 2 runs (97 atoms): 4,165 to 4,676 s each on 32 vCPUs (AMD EPYC)."]}